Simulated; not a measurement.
{"property": "binding energies and charge levels of a defect pair", "host": "hafnon, HfSiO₄", "formula": "HfSiO4", "space_group": "I4_1/amd", "defect": "B on a site of Si next to Ti on a site of Hf", "symbol": "B_Si–Ti_Hf", "method": "The defects' values and the gaps are calculated by DFT, and not measured. The main ones are the hybrid HSE06's, with PBE0's and r²SCAN's beside them where those were obtained. The program is the DFT code, a plane-wave PAW code, at 420 eV, with one mean-value k-point in each supercell. In every functional the cell is held at r²SCAN's lattice, and the host's sites and the distances between them are r²SCAN's. At each charge r²SCAN relaxed many starts in the small cell (sites, bonds made or broken, spins and random moves), and the best of those in the main cell. HSE06 then relaxed the best few at the charges that might be stable, with further starts where a carrier might settle on one atom. PBE0, whose gap is wider, relaxed HSE06's lowest states again. Charged cells have Kumagai and Oba's correction (Phys. Rev. B 89, 195205), by our own code, with the static permittivity. Band edges are the perfect crystal's in the same functional, a hybrid's from a coarse mesh plus r²SCAN's change to a fine one, and they aren't shifted to the measured gap. As a check of the size, r²SCAN's lowest structures were relaxed again in the large cell. There is no spin–orbit coupling, dispersion term or vibrational energy. Each run's spin is collinear and fixed. Open shells with no net spin were tried only on dangling bonds in a covalent crystal, or where some moments had turned over by themselves. Holes on separate anions were mostly tried only with parallel spins, so their net spin is undecided.", "known_error": "Against 60 measured levels of pairs, most of them in Si and none a deep one in an oxide, this method's HSE06 missed by 0.09 eV on average and by at most 0.42, so close levels or spins may be in the wrong order, and 14 of the 60 came out metastable or at or beyond a band's edge. Against 18 measured binding energies HSE06 missed by 0.21 eV on average and by at most 0.74, nearly always binding too strongly. Other functionals' values weren't checked against measurements. Levels in wide-gap oxides and nitrides are probably less sure, since they move with the share of exact exchange. The large cell moved about 95% of r²SCAN's levels and bindings by 0.09 eV or less, though it tends to move a layered host's further. Searching 61 defects again, with three times the random moves, found a lower state in HSE06 for 5 of them, by 0.2 to 0.5 eV, and at 7 of 183 stable charges.", "definitions": "The two parts are nearest neighbours of their kinds of site, and an interstitial lies beside its partner or on an atom beside it. A binding energy is the separate parts' energy less the pair's, so it's positive where they attract. At a fixed charge the parts share it in the cheapest way that their counted states allow, which may leave a hole (h⁺) or an electron (e⁻) to the crystal. At a given Fermi level each has its own stable charge, and electrons come and go at that level. A neutral defect is the lowest of its neutral state and its charged ones with their carriers given to the crystal, at the band's edge or self-trapped. Each charge has the lowest sites, shape and spin that were found for it, so a level may join states on unlike sites. Levels are thermodynamic. Stable charges, structures and unlabelled values are HSE06's. A level at or just beyond an edge is of a localised state, and may lie inside the real gap, above all where HSE06's is too narrow. Another functional's values are for the same charges, from its own valence band, and may lie outside its own gap. They're left out where no such state was obtained in it, or its lowest isn't counted. A state isn't counted if a carrier has over 30% of its weight spread on the far half of the atoms, so shallow, hydrogen-like levels are missing, and such a donor or acceptor shows as charged across the gap. Nor is one in which the host breaks down at an extreme charge, by joining its anions with more holes than the parts bring or by further atoms leaving their sites, though most that have a milder charge's shape do count, as do most pairs with v_O at +2. Such states weren't searched in full. A state's energy is its cell's less the perfect cell's, with its electrons exchanged at the valence band's top and no reservoir for its atoms. Its nearest atoms are in Å from its middle. An atom's moment is the spin in its share of the cell, which can be a neighbour's dangling bond's. A small v is a vacancy.", "notes_with_values_in_HSE06_unless_they_name_another_method": ["Some of these results are doubtful; see the notes after them."], "band_gap_eV": {"HSE06": 7.24, "PBE0": 8.02, "r2SCAN": 6.0}, "binding_energies": {"at_fixed_charge": [{"reaction": "B_Si(+1) + Ti_Hf(+1) → B_Si–Ti_Hf(+2)", "binding_eV": {"HSE06": 0.37, "PBE0": 0.38}}, {"reaction": "B_Si(+1) + Ti_Hf(0) → B_Si–Ti_Hf(+1)", "doubt": "Undecided, since in HSE06 it would move by +0.6 eV with the rearranged states that aren't counted.", "binding_eV": {"HSE06": 0.32, "PBE0": 0.32, "r2SCAN": 0.17, "r2SCAN_in_the_large_cell": 0.19}}, {"reaction": "B_Si(0) + Ti_Hf(0) → B_Si–Ti_Hf(0)", "binding_eV": {"HSE06": 0.22, "PBE0": 0.23, "r2SCAN": 0.05, "r2SCAN_in_the_large_cell": 0.06}}, {"reaction": "B_Si(-1) + Ti_Hf(0) → B_Si–Ti_Hf(-1)", "binding_eV": {"HSE06": 0.21, "PBE0": 0.21, "r2SCAN": 0.15, "r2SCAN_in_the_large_cell": 0.16}}, {"reaction": "B_Si(-1) + Ti_Hf(-1) → B_Si–Ti_Hf(-2)", "binding_eV": {"HSE06": -0.33, "PBE0": -0.33, "r2SCAN": -0.32, "r2SCAN_in_the_large_cell": -0.33}}, {"reaction": "B_Si(-1) + Ti_Hf(-2) → B_Si–Ti_Hf(-3)", "binding_eV": {"HSE06": -0.43, "PBE0": -0.43, "r2SCAN": -0.42, "r2SCAN_in_the_large_cell": -0.44}}], "by_fermi_level_in_HSE06": [{"fermi_level": "the valence band's top", "reaction": "B_Si(+1) + Ti_Hf(+1) → B_Si–Ti_Hf(+2)", "binding_eV": {"HSE06": 0.37}}, {"fermi_level": "mid-gap", "reaction": "B_Si(-1) + Ti_Hf(0) → B_Si–Ti_Hf(-1)", "binding_eV": {"HSE06": 0.21}}, {"fermi_level": "the conduction band's bottom", "reaction": "B_Si(-1) + Ti_Hf(-2) → B_Si–Ti_Hf(-3)", "binding_eV": {"HSE06": -0.43}}], "between_neutral_defects_in_HSE06": {"binding_eV": {"HSE06": 0.22}, "with_their_carriers_in_the_crystal": []}, "further_apart_in_r2SCAN": {"charge": -1, "about": "Some pairings beyond nearest neighbours, on the nearest pair's kinds of site, each relaxed once at its spin, with no search. A negative energy means that it's bound more strongly.", "pairings": [{"sites_apart_Å": 4.65, "energy_above_the_nearest_pair_eV": {"r2SCAN": 0.14}}]}}, "stable_charges_in_HSE06": [2, 1, 0, -1, -2, -3], "charge_transition_levels": [{"transition": "(+2/+1)", "above_valence_band_eV": {"HSE06": 0.16, "PBE0": 0.54, "r2SCAN": -0.37}, "below_conduction_band_in_HSE06_eV": 7.08}, {"transition": "(+1/0)", "above_valence_band_eV": {"HSE06": 0.74, "PBE0": 1.12, "r2SCAN": 0.04, "r2SCAN_in_the_large_cell": 0.04}, "below_conduction_band_in_HSE06_eV": 6.5}, {"transition": "(0/-1)", "above_valence_band_eV": {"HSE06": 1.16, "PBE0": 1.56, "r2SCAN": 0.42, "r2SCAN_in_the_large_cell": 0.42}, "below_conduction_band_in_HSE06_eV": 6.08}, {"transition": "(-1/-2)", "above_valence_band_eV": {"HSE06": 4.33, "PBE0": 4.72, "r2SCAN": 3.89, "r2SCAN_in_the_large_cell": 3.91}, "below_conduction_band_in_HSE06_eV": 2.91}, {"transition": "(-2/-3)", "above_valence_band_eV": {"HSE06": 6.48, "PBE0": 6.88, "r2SCAN": 5.69, "r2SCAN_in_the_large_cell": 5.7}, "below_conduction_band_in_HSE06_eV": 0.76}], "parts_alone": {"B_Si": {"stable_charges_in_HSE06": [1, 0, -1], "charge_transition_levels": [{"transition": "(+1/0)", "above_valence_band_eV": {"HSE06": 0.65, "PBE0": 1.03, "r2SCAN": -0.08, "r2SCAN_in_the_large_cell": -0.09}, "below_conduction_band_in_HSE06_eV": 6.59}, {"transition": "(0/-1)", "above_valence_band_eV": {"HSE06": 1.15, "PBE0": 1.55, "r2SCAN": 0.52, "r2SCAN_in_the_large_cell": 0.52}, "below_conduction_band_in_HSE06_eV": 6.09}]}, "Ti_Hf": {"stable_charges_in_HSE06": [1, 0, -1, -2], "charge_transition_levels": [{"transition": "(+1/0)", "above_valence_band_eV": {"HSE06": 0.1, "PBE0": 0.48}, "below_conduction_band_in_HSE06_eV": 7.14}, {"transition": "(0/-1)", "above_valence_band_eV": {"HSE06": 3.79, "PBE0": 4.17, "r2SCAN": 3.42, "r2SCAN_in_the_large_cell": 3.42}, "below_conduction_band_in_HSE06_eV": 3.45}, {"transition": "(-1/-2)", "above_valence_band_eV": {"HSE06": 6.37, "PBE0": 6.77, "r2SCAN": 5.59, "r2SCAN_in_the_large_cell": 5.59}, "below_conduction_band_in_HSE06_eV": 0.87}]}}, "states": [{"method": "HSE06", "charge": 2, "stable_for_fermi_levels_eV": [0.0, 0.16], "net_spin_μB": 3, "structure": "One B lies on a 4-fold site of Si, with 4 O at 1.38 to 1.51 Å. One Ti lies on an 8-fold site of Hf, with 7 O at 1.96 to 2.38 Å. Those two atoms are 3.35 Å apart. Its largest moments, in μB, are 0.92 on O, 0.85 on O and 0.84 on O.", "energy_eV": {"HSE06": 13708.834}, "of_which_Kumagai_Oba_correction_eV": 0.179, "nearest_atoms": ["B 0.06 -0.08 1.67", "Ti -0.06 0.08 -1.67", "O -0.05 -1.08 2.62", "O 1.31 -0.04 0.93", "O -0.03 1.21 2.42", "O -0.93 0.01 0.54", "O -2.02 0.09 -1.83", "O -0.01 1.95 -0.96", "O -0.02 -1.81 -0.99", "O 1.96 0.09 -1.78", "O -0.02 -1.09 -3.34", "O -0.03 1.27 -3.33", "Si -0.02 0.09 -4.46", "Hf 0.00 0.04 4.59"]}, {"method": "HSE06", "charge": 1, "stable_for_fermi_levels_eV": [0.16, 0.74], "net_spin_μB": 2, "structure": "One B lies on a 4-fold site of Si, with 4 O at 1.42 to 1.55 Å. One Ti lies on an 8-fold site of Hf, with 7 O at 1.96 to 2.43 Å. Those two atoms are 3.42 Å apart. Its largest moments, in μB, are 0.94 on O and 0.81 on O.", "energy_eV": {"HSE06": 13708.994}, "of_which_Kumagai_Oba_correction_eV": -0.035, "nearest_atoms": ["B 0.07 -0.01 1.71", "Ti -0.07 0.01 -1.71", "O -0.03 -1.14 2.56", "O -0.03 1.15 2.53", "O 1.27 -0.11 0.83", "O -0.97 0.03 0.56", "O -2.03 0.01 -1.87", "O -0.05 -1.88 -1.05", "O -0.01 1.90 -1.04", "O 1.94 0.01 -1.85", "O -0.04 -1.17 -3.39", "O -0.04 1.19 -3.39", "Hf -0.03 0.01 4.45", "Si -0.03 0.01 -4.51"], "next_state_found": {"method": "HSE06", "higher_by_eV": {"HSE06": 0.17}, "net_spin_μB": 2, "structure": "One B lies on a 4-fold site of Si, with 4 O at 1.41 to 1.56 Å. One Ti lies on an 8-fold site of Hf, with 8 O at 1.90 to 2.34 Å. Those two atoms are 3.79 Å apart. Its largest moments, in μB, are 0.88 on O, 0.84 on O and 0.10 on O."}}, {"method": "HSE06", "charge": 0, "stable_for_fermi_levels_eV": [0.74, 1.16], "net_spin_μB": 1, "structure": "One B lies 0.48 Å from a 4-fold site of Si, with 3 O at 1.39 to 1.40 Å. One Ti lies on an 8-fold site of Hf, with 8 O at 1.98 to 2.28 Å. Those two atoms are 4.21 Å apart. Its largest moments, in μB, are 0.94 on O.", "energy_eV": {"HSE06": 13709.739}, "of_which_Kumagai_Oba_correction_eV": 0, "nearest_atoms": ["B 1.90 0.00 0.90", "Ti -1.90 0.00 -0.90", "O 2.60 0.00 -0.30", "O 1.64 1.13 1.67", "O 1.64 -1.14 1.67", "O -3.82 0.00 -0.44", "O -1.79 -1.98 -1.28", "O 0.06 0.00 -0.44", "O -1.79 1.98 -1.29", "O -2.99 0.00 -2.72", "O -1.82 1.20 1.01", "O -1.82 -1.20 1.02", "O -0.59 0.00 -2.76", "Hf 1.51 0.00 3.59", "O 3.61 0.00 3.25", "Si -1.79 0.01 -3.83"], "next_state_found": {"method": "HSE06", "higher_by_eV": {"HSE06": 0.11}, "net_spin_μB": 1, "structure": "One B lies on a 4-fold site of Si, with 4 O at 1.44 to 1.72 Å. One Ti lies on an 8-fold site of Hf, with 8 O at 1.94 to 2.26 Å. Those two atoms are 3.91 Å apart. Its largest moments, in μB, are 0.91 on O."}}, {"method": "HSE06", "charge": -1, "stable_for_fermi_levels_eV": [1.16, 4.33], "net_spin_μB": 0, "structure": "One B lies on a 4-fold site of Si, with 4 O at 1.47 to 1.51 Å. One Ti lies 0.40 Å from an 8-fold site of Hf, with 8 O at 1.96 to 2.71 Å. Those two atoms are 2.65 Å apart.", "energy_eV": {"HSE06": 13710.898}, "of_which_Kumagai_Oba_correction_eV": 0.288, "nearest_atoms": ["B 0.00 0.00 1.32", "Ti 0.00 0.00 -1.32", "O 0.00 -1.14 2.26", "O 0.00 1.14 2.26", "O 1.11 0.00 0.29", "O -1.11 0.00 0.29", "O 0.00 -2.00 -1.29", "O 0.00 2.00 -1.29", "O 1.97 -0.01 -2.04", "O -1.97 0.01 -2.04", "O 0.00 1.26 -3.72", "O 0.00 -1.27 -3.72", "Hf 0.00 0.00 4.14"], "next_state_found": {"method": "HSE06", "higher_by_eV": {"HSE06": 0.19}, "net_spin_μB": 0, "structure": "One Ti lies on an 8-fold site of Hf, with 8 O at 1.72 to 2.42 Å. One B lies 0.45 Å from a 4-fold site of Si, with 3 O at 1.39 to 1.40 Å. Those two atoms are 3.90 Å apart."}}, {"method": "HSE06", "charge": -2, "stable_for_fermi_levels_eV": [4.33, 6.48], "net_spin_μB": 1, "structure": "One Ti lies on an 8-fold site of Hf, with 8 O at 2.14 to 2.38 Å. One B lies on a 4-fold site of Si, with 4 O at 1.47 to 1.52 Å. Those two atoms are 3.51 Å apart. Its largest moments, in μB, are 0.92 on Ti.", "energy_eV": {"HSE06": 13715.232}, "of_which_Kumagai_Oba_correction_eV": 0.838, "nearest_atoms": ["Ti -1.60 0.00 -0.72", "B 1.60 0.00 0.72", "O 0.50 0.00 -0.25", "O 2.77 0.00 -0.24", "O 1.62 1.14 1.71", "O 1.61 -1.15 1.71", "O -1.67 -2.08 -1.17", "O -1.66 2.09 -1.18", "O -3.75 0.00 -0.37", "O -0.47 0.00 -2.62", "O -1.69 1.22 1.14", "O -1.69 -1.22 1.15", "O -2.91 0.01 -2.71", "Hf 1.56 0.00 -2.08", "Hf 1.61 0.00 3.56", "Si -1.69 0.00 2.19"], "next_state_found": {"method": "HSE06", "higher_by_eV": {"HSE06": 0.06}, "net_spin_μB": 1, "structure": "One Ti lies on an 8-fold site of Hf, with 7 O at 2.01 to 2.28 Å. One B lies on a 4-fold site of Si, with 4 O at 1.48 to 1.51 Å. Those two atoms are 3.36 Å apart. Its largest moments, in μB, are 0.92 on Ti."}}, {"method": "HSE06", "charge": -3, "stable_for_fermi_levels_eV": [6.48, 7.24], "net_spin_μB": 2, "structure": "One B lies on a 4-fold site of Si, with 4 O at 1.43 to 1.52 Å. One Ti lies on an 8-fold site of Hf, with 8 O at 2.15 to 2.76 Å. Those two atoms are 3.45 Å apart. Its largest moments, in μB, are 1.73 on Ti.", "energy_eV": {"HSE06": 13721.709}, "of_which_Kumagai_Oba_correction_eV": 1.661, "nearest_atoms": ["B 1.59 0.00 0.67", "Ti -1.59 0.00 -0.67", "O 0.52 0.00 -0.29", "O 2.76 0.00 -0.26", "O 1.57 -1.15 1.68", "O 1.57 1.14 1.68", "O -1.77 -2.13 -1.20", "O -1.77 2.13 -1.21", "O -1.79 1.27 1.20", "O -1.79 -1.27 1.21", "O -3.89 0.00 -0.46", "O -0.53 0.01 -2.74", "O -3.12 0.01 -2.98", "Hf 1.46 0.00 -2.12", "Hf 1.53 0.00 3.52", "Si -1.77 0.00 2.18"], "next_state_found": {"method": "HSE06", "higher_by_eV": {"HSE06": 0.21}, "net_spin_μB": 2, "structure": "One B lies on a 4-fold site of Si, with 4 O at 1.47 to 1.52 Å. One Ti lies on an 8-fold site of Hf, with 7 O at 2.12 to 2.56 Å. Those two atoms are 2.76 Å apart. Its largest moments, in μB, are 1.72 on Ti."}}, {"method": "HSE06", "charge": -4, "stable_for_fermi_levels_eV": null, "net_spin_μB": 1, "structure": "One B lies between the sites, with 3 O at 1.49 to 1.52 Å, 1 Si at 2.06 Å and 1 Ti at 2.53 Å. One Ti lies on an 8-fold site of Hf, with 7 O at 2.06 to 2.49 Å and 1 B at 2.53 Å. A 4-fold site of Si is empty, 1.12 Å from the B and 2.77 Å from the Ti. Those two atoms are 2.53 Å apart. Its largest moments, in μB, are 0.91 on Ti.", "energy_eV": {"HSE06": 13730.048}, "of_which_Kumagai_Oba_correction_eV": 2.678}, {"method": "HSE06", "charge": -5, "stable_for_fermi_levels_eV": null, "net_spin_μB": 2, "structure": "One B lies between the sites, with 3 O at 1.47 to 1.54 Å and 1 Si at 2.06 Å. One Ti lies on an 8-fold site of Hf, with 7 O at 2.11 to 2.33 Å. A 4-fold site of Si is empty, 1.16 Å from the B and 3.37 Å from the Ti. Those two atoms are 3.42 Å apart. Its largest moments, in μB, are 1.73 on Ti.", "energy_eV": {"HSE06": 13737.084}, "of_which_Kumagai_Oba_correction_eV": 4.016}], "search": {"charges_tried": [-5, -4, -3, -2, -1, 0, 1, 2], "r2SCAN_relaxations_in_the_small_cell": 426, "r2SCAN_relaxations_in_the_main_cell": 54, "HSE06_relaxations": 35}, "host_crystal": {"lattice": "relaxed in r²SCAN", "primitive_cell_Å": ["3.2908 3.2908 2.9857", "-3.2908 -3.2908 2.9857", "3.2908 -3.2908 -2.9857"], "atoms_Å": ["Hf 0.0000 -1.6454 0.7464", "Hf 3.2908 -1.6454 2.2393", "Si 3.2908 -1.6454 -0.7464", "Si 0.0000 -1.6454 3.7321", "O 3.2908 -2.8605 -1.8219", "O 0.0000 -0.4302 4.8076", "O 1.2151 -1.6454 2.6566", "O 2.0756 -1.6454 0.3291", "O 0.0000 -3.7210 1.1637", "O 3.2908 0.4302 1.8219", "O -1.2151 -1.6454 2.6566", "O 4.5059 -1.6454 0.3291"], "static_permittivity_in_r2SCAN_xx_yy_zz": [11.6, 11.6, 11.6], "supercells": {"small": {"atoms": 96, "nearest_image_Å": 11.1}, "main": {"atoms": 180, "nearest_image_Å": 13.7, "matrix": [[3, 1, 1], [-1, 0, 2], [-2, -3, -2]], "k_point": [0.23, -0.23, 0.25]}, "large": {"atoms": 360, "nearest_image_Å": 15.9}}}, "notes_on_the_results": {"notes_with_values_in_HSE06_unless_they_name_another_method": ["B_Si–Ti_Hf(+1) has a state in which atoms of the host have joined or left their sites to take the further holes, which isn't counted. It would lie under the less positive charges for a Fermi level below 1.25 eV. The state that is given lies 0.60 eV above it.", "B_Si–Ti_Hf(+2) has a state in which atoms of the host have joined or left their sites to take the further holes, which isn't counted. It would lie under the less positive charges for a Fermi level below 1.15 eV. The state that is given lies 1.39 eV above it.", "As the cell gives it, B_Si would also take the charge -3 within 0.3 eV of the conduction band. That isn't counted, as those electrons may be the host's own, and so may those of any level as near to that band.", "B_Si(+2) has a state in which atoms of the host have joined or left their sites to take the further holes, which isn't counted. It would lie under the less positive charges for a Fermi level below 0.96 eV."]}, "run_times": ["search of many r²SCAN relaxations, four at a time, in the small cell, 10 runs (96 atoms): 1,440 to 4,232 s each on 16 vCPUs (AMD EPYC).", "r²SCAN relaxation, in the main cell, 56 runs: 76 to 808 s each on 8 vCPUs (AMD EPYC, Intel Xeon).", "HSE06 band edges, in the primitive cell (12 atoms): 20 s on 32 vCPUs (AMD EPYC).", "r²SCAN band edges, in the primitive cell, 2 runs (12 atoms): 6 to 15 s each on 32 vCPUs (AMD EPYC).", "HSE06 relaxation, in the main cell, 36 runs: 7 to 40 s each on one H100.", "r²SCAN relaxation, in the large cell, 7 runs: 5 to 27 s each on one H100.", "PBE0 relaxation, in the main cell, 7 runs: 7 to 18 s each on one H100.", "PBE0 band edges, in the primitive cell (12 atoms): 15 s on 32 vCPUs (AMD EPYC)."]}